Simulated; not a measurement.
{"formula": "RbCoMnSe3", "space_group": "P2_1/m", "property": "magnetic ground state among collinear orders", "method": {"name": "r²SCAN", "program": "dft", "known_error": "On metals of V to Ni other than oxides and halides in our tests, it told rightly whether a magnet has a net moment or is an antiferromagnet in 82 of 96, made strong magnets' net moments 14% too large on average, and gave moments to 13 of 22 that have no magnetic order. Its competing phases and elements may have used any of our builds. Put on one zero, their energies agreed within 0.13 meV per atom in nine of ten, but about one magnetic run in fifty ended in another state."}, "notes": ["The moments are spins alone, and a site's is that within a sphere whose radius is about 0.4 of its atom's shortest bond.", "A label such as Se1 counts that element's sites, in the structure's order.", "Plain r²SCAN's moments in the antiferromagnetic metals that we tested were about right where the measured ones are large, but 1 to 2 μB too high where those are about 2 μB or less. Plain r²SCAN also gives moments, small or large, to many metals that have no magnetic order."], "caution": "Some of these results are doubtful; see the notes after them.", "structure": {"cell": {"a": 9.012, "b": 3.768, "c": 11.104, "beta": 121.32}, "sites": [["Rb", "2e", 0.0286, 0.25, 0.2272], ["Co", "2e", 0.5185, 0.25, 0.6042], ["Mn", "2e", 0.4729, 0.25, 0.1192], ["Se", "2e", 0.3214, 0.25, 0.8424], ["Se", "2e", 0.6737, 0.25, 0.4842], ["Se", "2e", 0.7005, 0.25, 0.8565]], "relaxed_in": "r²SCAN", "starting_structure": "a calculated one from the Open Quantum Materials Database"}, "values": {"magnetic_order": "antiferromagnetic", "kind_of_order_is_decided_in_this_method": true, "net_moment_μB_per_formula_unit": 0.0, "site_moments_μB": {"Co": [2.18, -2.18], "Mn": [3.86, -3.86], "Se1": [0.12, -0.12], "Se3": [0.13, -0.13]}, "list_of_orders": [{"order": "the ground state's order (spins opposed in all of the Co–Co pairs at 2.87 Å, all of the Mn–Mn pairs at 3.49 Å, all of the Co–Mn pairs at 3.57 Å and none at 7.45 Å)", "energy_meV_per_magnetic_atom": -160}, {"order": "spins opposed in all of the Co–Co pairs at 2.87 Å, all of the Mn–Mn pairs at 3.49 Å, all of the Co–Mn pairs at 3.57 Å and all at 7.45 Å", "energy_meV_per_magnetic_atom": -159}, {"order": "spins opposed in half of the Co–Co pairs at 2.87 Å, half of the Mn–Mn pairs at 3.49 Å, half of the Co–Mn pairs at 3.57 Å and none at 7.45 Å", "energy_meV_per_magnetic_atom": -131}, {"order": "Co opposed to Mn (spins opposed in none of the Co–Co pairs at 2.87 Å, none of the Mn–Mn pairs at 3.49 Å, all of the Co–Mn pairs at 3.57 Å and all at 7.45 Å)", "energy_meV_per_magnetic_atom": -64}, {"order": "parallel spins", "energy_meV_per_magnetic_atom": 0}]}, "ground_state": {"method": "r²SCAN", "program": "dft", "energy_above_hull_meV_per_atom": 57}, "notes_on_the_results": {"notes": ["By their coarse meshes of k-points, the list's energies can be several meV off.", "The crystal's relaxation moved far from the starting structure.", "Spins are opposed in all of the Co–Co pairs at 2.87 Å and in all of the Mn–Mn pairs at 3.49 Å. The spins form alternating (1 0 −2) layers, 2.5 to 3.0 Å apart.", "This is the lowest state found from 39 collinear starts. The list's distances and energies, per Co or Mn atom, are from rougher runs with fewer k-points, on one structure close to the final one. With the two compared states relaxed and with the full k-points, this state lies 141 meV per Co or Mn atom below parallel spins. The list leaves out further states, from −120 up.", "The ground state's bands, in r²SCAN, touch or overlap only slightly, and that functional can close a real gap."]}}